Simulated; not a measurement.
{"formula": "MnFeP", "space_group": "Pnma", "property": "surface energy and work function", "of": {"face": "(0 0 1)", "termination": "Mn, with P at 0.35 Å beneath it as cut"}, "method": {"name": "r²SCAN on a slab", "program": "dft", "known_error": "In our r²SCAN tests on four faces of Fe and Ni, work functions were 0.25 to 1.0 eV too low, and Fe's mean surface energy matched measurement; other magnets' are untested."}, "notes": ["The slab was started in the crystal's magnetic order, and no other was tried at the face.", "The surface stress is rough: in our test on one face of a metal, it went from 0.8 to 1.9 N/m with the mesh and the thickness.", "The moments are sizes, for each element's outermost atoms, however deep those lie. Each is within a sphere whose radius is about 0.4 of its atom's shortest bond, so a change in that bond at the face changes the value by that alone.", "The cut breaks 28.6 Mn–Fe (2.68 to 2.69 Å), 19.1 Mn–P (2.51 Å), 9.5 Fe–P (2.20 Å) and 9.5 Mn–Mn (3.09 Å) bonds per nm², for the two new faces together.", "The slab is bare and stoichiometric. A learned potential (PET-OMat) chose its cut and starting positions, from which r²SCAN relaxed it. A reconstruction may have been missed, and no other thickness was tried.", "The remaining notes are on the crystal's structure and ground state.", "A real form can lie above another if it is made at high pressure or temperature. DFT can also misrank two forms, as r²SCAN puts rutile above anatase, and hcp Co above bcc.", "r²SCAN puts the magnetic metals Cr, Fe and Co too low in energy beside many of their compounds, so one that has been made can seem unstable, most of all where that element is among its competing phases.", "r²SCAN can give a metal moments that are too large, or that the real one lacks, and can choose the wrong order.", "r²SCAN's large moments on Mn made several metals' volumes over 5% too large in our tests."], "structure": {"cell": {"a": 5.876, "b": 3.57, "c": 6.626}, "sites": [["Mn", "4c", 0.0189, 0.25, 0.1769], ["Fe", "4c", 0.1553, 0.25, 0.5627], ["P", "4c", 0.2819, 0.25, 0.8754]], "relaxed_in": "r²SCAN", "starting_structure": "a calculated one from the Materials Project", "slab": {"atoms": 24, "thickness_A": 13.3, "surface_cell": {"a": 3.57, "b": 5.88, "gamma": 90.0}}}, "values": {"surface_energy_J_per_m2": 1.75, "work_function_eV": 4.22, "tensile_surface_stress_averaged_over_directions_N_per_m": 2.4, "outer_atoms_move_out_from_slab_middle_A": {"Mn": -0.09}, "moment_within_spheres_of_topmost_atoms_μB": {"Mn": 3.57, "Fe": 2.55}, "their_moment_within_spheres_in_the_crystal_μB": {"Mn": 3.33, "Fe": 0.77}}, "ground_state": {"method": "r²SCAN", "program": "dft", "energy_above_hull_meV_per_atom": 36, "magnetic_order": "ferromagnetic"}, "notes_on_the_results": {"notes": ["The remaining notes are on the crystal's structure and ground state.", "The crystal lies 36 meV per atom above another structure of this formula, one built by analogy with a form of MnNiP, in space group P-62m."]}, "run_times": {"this_property": ["The learned potential PET-OMat, first guess at the structure, which DFT may not use (12 atoms): 13 s on 4 vCPUs (AMD EPYC).", "The learned potential PET-OMat, screening and relaxations of candidate slabs, 4 runs (at most 96 atoms): from 35 s (1 face) to 2.9 min (13 faces) on 16 vCPUs, summing to 5.2 min.", "r²SCAN relaxation in a fixed cell, 3 runs (spin-polarised, cell with vacuum): from 95 s (24 atoms, 77 k-points, 12 steps) to 3.6 min (36 atoms, 55 k-points, 6 steps) on 16 vCPUs, summing to 6.8 min.", "r²SCAN single point, 2 runs (spin-polarised): 5 s (12 atoms, 1,680 k-points) and 7 s (36 atoms, 112 k-points, cell with vacuum) on one H100 GPU.", "r²SCAN single point, 4 runs (spin-polarised): from 71 s (12 atoms, 1,600 k-points) to 3.2 min (24 atoms, 160 k-points, cell with vacuum) on 16 vCPUs (Intel Xeon), summing to 7.7 min.", "Together these used 5.3 vCPU-hours and 12 s of an H100.", "These runs were for 3 cuts of its faces together."]}}